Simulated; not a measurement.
{"formula": "TaNi2", "space_group": "I4/mmm", "property": "surface energy and work function", "of": {"face": "(1 1 0)", "termination": "TaNi2, with TaNi2 at 2.22 Å beneath it as cut"}, "method": {"name": "r²SCAN on a slab", "program": "dft", "known_error": "In our r²SCAN tests, work functions were 0.2 eV too low on average and up to 0.7 (37 faces of 16 crystals), and five elements' mean surface energies within 21% of measurement; compounds' are untested."}, "notes": ["The slab has no spin, so any moment that Ni would take up at the face is left out.", "The surface stress is rough: in our test on one face of a metal, it went from 0.8 to 1.9 N/m with the mesh and the thickness.", "The cut breaks 23.0 Ta–Ni (2.58 Å), 11.5 Ni–Ni (2.58 Å) and 11.5 Ta–Ta (3.14 Å) bonds per nm², for the two new faces together.", "The slab is bare and stoichiometric. A learned potential (PET-OMat) chose its cut and starting positions, from which r²SCAN relaxed it. A reconstruction may have been missed, and no other thickness was tried.", "The values leave out spin–orbit coupling."], "values": {"surface_energy_J_per_m2": 2.32, "work_function_eV": 4.81, "tensile_surface_stress_averaged_over_directions_N_per_m": 3.1, "outer_atoms_move_out_from_slab_middle_A": {"Ni": -0.11, "Ta": -0.01}}, "structure": {"cell": {"a": 3.145, "c": 7.826}, "sites": [["Ta", "2a", 0, 0, 0], ["Ni", "4e", 0, 0, 0.3336]], "relaxed_in": "r²SCAN", "starting_structure": "a measured one from the Crystallography Open Database", "slab": {"atoms": 21, "thickness_A": 15.6, "surface_cell": {"a": 4.45, "b": 4.5, "gamma": 119.6}}}, "ground_state": {"method": "r²SCAN", "program": "dft", "energy_above_hull_meV_per_atom": 4, "magnetic_order": "none"}, "run_times": {"this_property": ["The learned potential PET-OMat, first guess at the structure, which DFT may not use (3 atoms): 6 s on 4 vCPUs (AMD EPYC).", "The learned potential PET-OMat, screening and relaxations of candidate slabs, 3 runs (at most 112 atoms): from 19 s (1 face) to 55 s (12 faces) on 16 vCPUs (Intel Xeon), summing to 96 s.", "r²SCAN relaxation in a fixed cell, 3 runs (cell with vacuum): from 25 s (12 atoms, 144 k-points, 3 steps) to 90 s (21 atoms, 81 k-points, 3 steps) on 16 vCPUs, summing to 2.7 min.", "r²SCAN single point, 2 runs (cell with vacuum): 31 s (21 atoms, 169 k-points) and 75 s (15 atoms, 324 k-points) on 16 vCPUs (AMD EPYC).", "r²SCAN single point, 4 runs: from 49 s (3 atoms, 5,070 k-points) to 67 s (3 atoms, 7,452 k-points) on 4 vCPUs, summing to 4.0 min.", "Together these used 1.9 vCPU-hours.", "These runs were for 3 cuts of its faces together."]}}